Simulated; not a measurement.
{"formula": "Ta2Mn3Ru", "space_group": "P6_3/mmc", "property": "Bader charges", "method": {"name": "r²SCAN, with Bader's analysis of the density", "program": "our DFT code", "known_error": "In our tests on over 100 crystals, our DFT code's and VASP's mean charges of an element differed by 0.01 e in the median, and by about 0.3 e at most, in perchlorates, where our DFT code's match a calculation with all the electrons."}, "notes": ["A Bader charge is not an oxidation state: in a salt it's usually smaller, and in an alloy it also counts how the atoms share the space.", "Our own script averages the atoms' charges, and gives any maximum of the density on a bond between two like atoms of a non-metal or metalloid to those atoms.", "Electrons between the atoms, as in an electride, count as an atom's unless the density has a maximum there.", "The values leave out spin–orbit coupling.", "The remaining notes are on the crystal's structure and ground state.", "A non-collinear magnetic order, of which none was calculated, may be lower.", "r²SCAN can give a metal moments that are too large, or that the real one lacks, and can choose the wrong order."], "caution": "The crystal's structure or ground state is in some doubt; see the notes after the results.", "structure": {"cell": {"a": 4.927, "c": 8.16}, "sites": [["Ta", "4f", "1/3", "2/3", 0.0691], ["Mn", "6h", 0.8281, 0.6562, 0.25], ["Ru", "2a", 0, 0, 0]], "relaxed_in": "r²SCAN", "starting_structure": "a calculated one from the Alexandria database"}, "values": {"mean_charges_e": {"Ta": 0.83, "Mn": -0.09, "Ru": -1.4}, "mean_basin_volumes_Å3": {"Ta": 15.5, "Mn": 12.1, "Ru": 18.3}}, "ground_state": {"method": "r²SCAN", "program": "our DFT code", "energy_above_hull_meV_per_atom": 21, "magnetic_order": "antiferromagnetic"}, "notes_on_the_results": {"notes": ["The remaining notes are on the crystal's structure and ground state.", "In its magnetic order, a distortion strains the crystal by up to 0.9% and shifts atoms by up to 0.04 Å, which is averaged out in the structure that is given."]}, "run_times": {"this_property": ["Our DFT code, r²SCAN single point with Bader charges (24 atoms, 240 k-points, spin-polarised): 2.8 min on 16 vCPUs (AMD EPYC)."]}}